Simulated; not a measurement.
{"material": "amorphous SiO₂/largely crystalline HfO₂ with an oxide layer of 75% Ta and 25% B", "family": "dipole layers between amorphous silica and largely crystalline hafnia", "design": {"dopant": "Ta", "codopant": "B", "share": 25}, "added_cations_1e14_per_cm2": {"B": 1.81, "Ta": 5.44}, "method": "Learned potentials made this structure. NEP89 quenched the two films, and PET-MAD relaxed them, and then, with every mass set to 25 u, melted the middle of the stack at 5000 K, held it at 3200 K for 4.5 ps, cooled it to 1400 K in 9 ps and then to 100 K, and relaxed it. r²SCAN at 500 eV (PAW, Γ point, dipole correction) then relaxed it for up to 12 steps, towards 0.12 eV/Å. Atoms tagged 0 stayed where the potentials put them, and those tagged 2 moved as one body. The undoped stacks' and crystalline oxides' values were calculated beforehand in the DFT code, with the same PAW files. A threshold shift is the vacuum step of a blank, which is the same stack with a layer of HfO₂, less this stack's.", "check_against_measurements": "This method missed its check: for six elements, differences between mean shifts were 0.32 V off, where 0.25 was allowed and predicting no change gives 0.44. That supports a large change's direction, and not its size. The other quantities are unchecked.", "limits": "There is no silicon channel, gate metal or fixed charge, and the layer was put at the interface by hand. The potentials have no explicit long-range electrostatics. PET-MAD's energies favour large dipoles more than r²SCAN's do, so it probably exaggerates differences between layers. The slab's free faces can set its gap. The melt's height is fixed by an assumed volume for each oxide, which the added thickness mostly repeats.", "note": "This is one small glass. Its step scatters from glass to glass by 0.6 to 1.2 V, depending on the layer, so only the mean of many is a prediction. A state's shares are as the DFT code divides it among the atoms, and another division would give other shares.", "zero_of_the_shifts": "The blank only adds HfO₂ to HfO₂, which should shift nothing, yet its vacuum step lies 0.26 ± 0.05 V from that of the stack with no layer, for an unknown cause. So the zero of these shifts is unsure by about that much, and those from the blank were mostly more negative than the measured ones. This layer's mean shift is negative from the blank and positive from the stack with no layer, so the calculation doesn't show which way it moves a threshold.", "threshold_shift_of_all_cells_V": {"mean": -0.189, "standard_error": 0.071, "cells": 127, "mean_from_the_stack_with_no_layer": 0.075}, "r2SCAN": {"vacuum_step_hafnia_less_silica_eV": -1.198, "slab_gap_eV": 3.6, "highest_filled_state_shares": {"Si": 0.0, "O": 0.94, "Hf": 0.05, "Ta": 0.0, "B": 0.0}, "lowest_empty_state_shares": {"Si": 0.01, "O": 0.33, "Hf": 0.02, "Ta": 0.62, "B": 0.02}, "threshold_shift_V": -0.403, "largest_force_left_eV_per_angstrom": 0.105, "dopants": {"B": {"effective_coordination_number": 2.93, "oxygen_bond_angstrom": 1.369, "share_of_its_oxygens_on_Si": 0.33, "share_of_its_oxygens_on_Hf": 0.17}, "Ta": {"effective_coordination_number": 4.97, "oxygen_bond_angstrom": 1.929, "share_of_its_oxygens_on_Si": 0.16, "share_of_its_oxygens_on_Hf": 0.52}}, "Si_O_Si_bridges": 44, "oxygens_on_one_Si": 8, "O_O_bonds": 0}, "structure_from_the_learned_potentials": {"cell_angstrom": [10.5, 10.5, 29.0], "elements": "Si Si Si Si O Si O O O O O O O O Si O Si O O O O Si Si O Si O Si Si O Si O Si O O Si O O Si Si O Si O O O Si O Si O O O O O O O O Si O O O Si O O O O O O Si O O O Si O O O O Hf Hf Hf O O Hf O Hf O Hf O O Hf O O Hf Hf O O Hf Hf O O Hf Hf O O O O Hf O O Hf O Hf O O Hf O O O O O O O Hf O O O O Hf Hf O O O O O Hf Hf O O O O O O O O Hf Hf Ta B Ta O O O B Ta O O Ta O O O O Ta O O O O O O O O Ta O", "tags": "10110101010010101001100110010000001010010001110011011111001011010101111012222222211112211112212111111122111221212121221211121121221112221212222211111111111111111111111111", "positions_angstrom": [[5.376, 9.768, 12.382], [0.029, 0.477, 6.013], [5.649, 1.278, 10.512], [1.387, 0.887, 9.661], [0.359, 4.674, 5.374], [9.994, 3.3, 10.351], [9.82, 3.483, 7.396], [7.241, 1.16, 10.732], [0.684, 6.24, 7.584], [6.531, 9.2, 11.364], [0.181, 1.954, 5.362], [3.672, 9.9, 7.665], [0.001, 7.032, 10.093], [10.15, 7.222, 5.385], [4.515, 3.934, 9.336], [7.643, 7.976, 5.463], [10.378, 5.894, 8.951], [6.54, 6.491, 7.261], [8.519, 3.264, 5.093], [5.232, 0.177, 9.41], [4.34, 10.434, 16.616], [5.299, 6.483, 8.273], [2.772, 0.63, 7.064], [1.961, 4.142, 16.118], [7.823, 10.178, 11.018], [7.267, 3.893, 7.315], [9.726, 9.904, 8.534], [2.874, 5.16, 11.649], [4.418, 3.445, 7.764], [9.18, 8.419, 5.889], [9.658, 9.838, 5.214], [4.358, 3.107, 6.194], [4.987, 6.878, 5.182], [2.139, 1.494, 8.292], [9.573, 3.537, 13.467], [1.559, 10.446, 6.222], [4.09, 8.846, 12.548], [0.732, 6.16, 5.954], [6.57, 6.749, 5.672], [5.324, 8.026, 8.801], [3.713, 6.039, 5.845], [9.44, 8.628, 7.508], [3.912, 6.239, 7.449], [5.29, 2.765, 10.124], [4.415, 9.345, 8.975], [3.673, 6.559, 11.401], [8.556, 4.02, 8.27], [9.779, 0.637, 7.458], [5.006, 0.784, 11.947], [1.309, 5.55, 11.827], [2.232, 6.563, 5.452], [0.243, 1.908, 10.128], [5.404, 5.304, 9.362], [8.589, 10.303, 12.443], [8.531, 3.2, 9.631], [0.475, 6.952, 11.662], [7.074, 5.351, 5.022], [8.817, 5.601, 8.593], [9.657, 3.58, 11.87], [9.993, 3.36, 5.785], [0.358, 4.482, 9.643], [1.598, 8.114, 11.877], [3.708, 4.437, 5.497], [0.684, 9.976, 9.246], [3.584, 1.677, 6.105], [0.569, 3.486, 14.033], [7.146, 3.866, 5.691], [3.225, 4.234, 10.329], [3.322, 8.877, 10.063], [8.642, 9.746, 9.719], [3.146, 8.092, 11.455], [5.812, 2.971, 5.46], [0.159, 6.657, 15.546], [0.834, 6.692, 23.925], [7.837, 6.692, 23.918], [4.336, 0.073, 22.447], [6.086, 2.738, 23.548], [7.836, 0.075, 22.449], [6.086, 4.208, 22.155], [9.588, 6.736, 21.962], [9.585, 2.737, 23.554], [6.068, 5.543, 18.366], [2.864, 1.954, 19.983], [6.848, 1.154, 15.458], [1.117, 2.561, 17.531], [6.087, 6.736, 21.962], [9.587, 4.208, 22.164], [0.872, 5.72, 17.093], [4.054, 2.384, 15.097], [2.596, 6.072, 18.2], [9.546, 1.065, 19.715], [7.837, 5.323, 22.445], [7.832, 3.885, 23.975], [0.617, 5.421, 20.404], [0.836, 5.325, 22.45], [6.262, 6.913, 19.889], [4.242, 5.581, 20.163], [7.698, 8.146, 20.075], [9.013, 6.677, 14.541], [2.83, 7.232, 19.868], [2.576, 3.548, 18.639], [5.09, 3.149, 17.41], [2.583, 1.488, 21.965], [2.585, 9.461, 22.164], [9.62, 4.432, 19.513], [10.254, 4.088, 17.53], [4.638, 8.173, 20.124], [0.834, 0.075, 22.451], [6.088, 1.485, 21.965], [9.588, 7.599, 19.957], [2.582, 6.739, 21.967], [8.005, 5.503, 20.335], [4.336, 5.324, 22.446], [5.91, 8.091, 17.903], [4.338, 6.69, 23.92], [4.304, 0.422, 20.248], [9.585, 9.46, 22.159], [4.337, 3.883, 23.973], [2.427, 1.012, 18.292], [6.087, 9.457, 22.158], [6.394, 1.9, 19.866], [6.127, 9.845, 13.846], [8.186, 2.772, 19.482], [0.835, 1.442, 23.926], [4.641, 3.03, 19.895], [1.138, 9.794, 18.543], [2.586, 2.737, 23.551], [7.722, 0.411, 20.389], [7.834, 9.134, 23.975], [0.833, 9.135, 23.976], [2.932, 8.808, 18.458], [8.749, 2.139, 13.837], [4.716, 9.669, 18.581], [2.585, 7.987, 23.552], [4.337, 9.132, 23.974], [0.836, 3.885, 23.978], [4.438, 5.507, 16.53], [7.836, 1.442, 23.924], [6.009, 0.848, 18.211], [4.335, 1.441, 23.92], [2.586, 4.21, 22.162], [9.585, 1.488, 21.968], [6.086, 7.986, 23.548], [9.585, 7.986, 23.548], [5.922, 6.635, 16.642], [6.513, 8.66, 14.576], [5.217, 1.538, 16.384], [2.423, 2.015, 12.931], [9.791, 7.127, 12.722], [9.627, 10.437, 15.133], [2.083, 0.84, 12.401], [0.988, 10.478, 15.114], [1.338, 9.298, 16.429], [0.378, 2.739, 19.635], [8.106, 0.426, 14.196], [7.87, 8.598, 14.622], [9.686, 9.472, 19.053], [3.226, 4.522, 13.129], [1.068, 8.17, 19.978], [4.202, 4.599, 18.367], [10.369, 0.992, 17.779], [1.554, 1.639, 15.644], [7.567, 6.194, 15.963], [9.873, 6.386, 18.377], [2.204, 0.611, 11.048], [1.621, 10.367, 13.324], [0.969, 0.364, 20.352], [5.601, 7.851, 15.104], [2.476, 3.297, 14.388], [8.767, 4.794, 14.022]]}, "structure_after_r2SCAN": {"cell_angstrom": [10.5, 10.5, 29.0], "elements": "Si Si Si Si O Si O O O O O O O O Si O Si O O O O Si Si O Si O Si Si O Si O Si O O Si O O Si Si O Si O O O Si O Si O O O O O O O O Si O O O Si O O O O O O Si O O O Si O O O O Hf Hf Hf O O Hf O Hf O Hf O O Hf O O Hf Hf O O Hf Hf O O Hf Hf O O O O Hf O O Hf O Hf O O Hf O O O O O O O Hf O O O O Hf Hf O O O O O Hf Hf O O O O O O O O Hf Hf Ta B Ta O O O B Ta O O Ta O O O O Ta O O O O O O O O Ta O", "tags": "10110101010010101001100110010000001010010001110011011111001011010101111012222222211112211112212111111122111221212121221211121121221112221212222211111111111111111111111111", "positions_angstrom": [[5.559, 9.764, 12.435], [0.029, 0.477, 6.013], [5.727, 1.266, 10.493], [1.391, 0.909, 9.664], [0.359, 4.674, 5.374], [10.043, 3.333, 10.349], [9.82, 3.483, 7.396], [7.311, 1.202, 10.79], [0.684, 6.24, 7.584], [6.713, 9.212, 11.412], [0.181, 1.954, 5.362], [3.672, 9.9, 7.665], [0.104, 7.066, 10.049], [10.15, 7.222, 5.385], [4.574, 3.925, 9.317], [7.643, 7.976, 5.463], [10.386, 5.904, 8.945], [6.54, 6.491, 7.261], [8.519, 3.264, 5.093], [5.404, 0.2, 9.317], [4.996, 10.615, 16.578], [5.299, 6.483, 8.273], [2.772, 0.63, 7.064], [2.568, 4.337, 15.984], [7.946, 10.236, 11.041], [7.267, 3.893, 7.315], [9.726, 9.904, 8.534], [3.046, 5.253, 11.555], [4.418, 3.445, 7.764], [9.18, 8.419, 5.889], [9.658, 9.838, 5.214], [4.358, 3.107, 6.194], [4.987, 6.878, 5.182], [2.139, 1.494, 8.292], [10.054, 3.603, 13.472], [1.559, 10.446, 6.222], [4.306, 8.788, 12.614], [0.732, 6.16, 5.954], [6.57, 6.749, 5.672], [5.318, 8.028, 8.788], [3.713, 6.039, 5.845], [9.44, 8.628, 7.508], [3.912, 6.239, 7.449], [5.321, 2.748, 10.119], [4.5, 9.402, 8.953], [3.812, 6.65, 11.223], [8.556, 4.02, 8.27], [9.779, 0.637, 7.458], [5.068, 0.707, 11.891], [1.487, 5.626, 11.785], [2.232, 6.563, 5.452], [0.224, 1.912, 10.103], [5.476, 5.285, 9.331], [8.876, 10.404, 12.353], [8.559, 3.249, 9.666], [0.65, 7.022, 11.591], [7.074, 5.351, 5.022], [8.817, 5.601, 8.593], [9.852, 3.663, 11.88], [9.993, 3.36, 5.785], [0.394, 4.502, 9.613], [1.762, 8.184, 11.847], [3.708, 4.437, 5.497], [0.683, 9.99, 9.265], [3.584, 1.677, 6.105], [1.095, 3.633, 13.898], [7.146, 3.866, 5.691], [3.281, 4.273, 10.262], [3.48, 9.074, 10.147], [8.63, 9.778, 9.682], [3.322, 8.172, 11.464], [5.812, 2.971, 5.46], [0.738, 6.841, 15.397], [1.613, 6.975, 23.841], [8.616, 6.974, 23.834], [5.116, 0.356, 22.364], [6.865, 3.02, 23.464], [8.616, 0.357, 22.365], [6.866, 4.491, 22.071], [10.368, 7.019, 21.878], [10.365, 3.02, 23.471], [6.756, 5.757, 18.312], [3.604, 2.184, 19.889], [7.382, 1.332, 15.32], [1.819, 2.803, 17.441], [6.867, 7.018, 21.878], [10.366, 4.491, 22.08], [1.56, 5.977, 16.952], [4.604, 2.545, 15.005], [3.272, 6.305, 18.121], [10.293, 1.306, 19.63], [8.616, 5.605, 22.361], [8.612, 4.168, 23.891], [1.383, 5.688, 20.31], [1.616, 5.607, 22.367], [7.022, 7.159, 19.805], [4.953, 5.822, 20.105], [8.442, 8.404, 19.943], [9.52, 6.757, 14.525], [3.556, 7.465, 19.781], [3.288, 3.776, 18.56], [5.731, 3.338, 17.324], [3.362, 1.771, 21.882], [3.364, 9.744, 22.08], [10.383, 4.683, 19.439], [10.974, 4.352, 17.467], [5.396, 8.403, 20.043], [1.614, 0.358, 22.367], [6.867, 1.768, 21.881], [10.341, 7.849, 19.876], [3.362, 7.022, 21.883], [8.784, 5.786, 20.241], [5.116, 5.606, 22.362], [6.603, 8.316, 17.776], [5.117, 6.972, 23.837], [5.067, 0.675, 20.166], [10.365, 9.742, 22.075], [5.116, 4.165, 23.89], [3.149, 1.272, 18.181], [6.866, 9.74, 22.074], [7.139, 2.134, 19.762], [6.41, 9.945, 13.835], [8.929, 3.021, 19.386], [1.615, 1.725, 23.842], [5.394, 3.276, 19.818], [1.895, 10.029, 18.484], [3.365, 3.019, 23.467], [8.473, 0.667, 20.301], [8.614, 9.416, 23.892], [1.612, 9.417, 23.892], [3.676, 9.045, 18.404], [9.409, 2.133, 13.858], [5.468, 9.897, 18.515], [3.364, 8.27, 23.468], [5.116, 9.414, 23.891], [1.616, 4.168, 23.894], [5.078, 5.656, 16.499], [8.616, 1.725, 23.841], [6.724, 1.073, 18.11], [5.115, 1.723, 23.836], [3.366, 4.492, 22.078], [10.365, 1.771, 21.884], [6.866, 8.268, 23.464], [10.364, 8.269, 23.464], [6.533, 6.824, 16.587], [6.918, 8.782, 14.488], [5.799, 1.742, 16.296], [2.897, 2.084, 12.858], [9.961, 7.217, 12.634], [10.093, 10.437, 15.173], [2.382, 0.95, 12.368], [1.452, 10.64, 15.142], [1.986, 9.459, 16.394], [1.104, 2.979, 19.53], [8.609, 0.463, 14.166], [8.278, 8.79, 14.554], [10.445, 9.726, 18.998], [3.591, 4.667, 12.984], [1.817, 8.437, 19.945], [4.899, 4.816, 18.325], [11.09, 1.207, 17.678], [2.086, 1.827, 15.547], [8.197, 6.366, 16.0], [10.65, 6.669, 18.276], [2.268, 0.738, 11.017], [1.971, 10.49, 13.324], [1.757, 0.65, 20.26], [6.087, 7.859, 14.972], [2.986, 3.401, 14.281], [9.296, 4.849, 14.123]]}, "run_times": ["melt and quench of 2 cells with the learned potential PET-MAD, 64 runs (170 atoms): 2,229 to 7,857 s each on 4 vCPUs (AMD EPYC, Intel Xeon).", "r²SCAN relaxation, 128 runs (170 atoms): 117 to 1,176 s each on 16 vCPUs (AMD EPYC, Intel Xeon).", "HSE06 single point, 4 runs (170 atoms): 427 to 1,407 s each on 16 vCPUs (AMD EPYC, Intel Xeon)."]}